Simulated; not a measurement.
{"formula": "CaAg6Ga6", "space_group": "Immm", "property": "optical response and colour of a metal", "method": {"name": "r²SCAN", "program": "dft", "known_error": "In our tests on 21 metals, its reflectance near 633 nm missed the measured one by 4 percentage points in the median, but by 19 to 28 in copper, TiN and AuAl₂, and in an earlier test by 38 in VN."}, "notes": ["The spectrum is that of independent particles, without local fields or spin–orbit coupling. The free electrons' damping isn't calculated, but taken as 0.1 eV. The transitions between bands are smeared by 0.1 eV, and their lifetimes, which would smooth peaks and dips, are left out.", "A reflectance is a flat surface's at normal incidence, and the colour is that of its mirror reflection in daylight. They and ε are means over polarisations. The film is free-standing and has that mean ε, and the sunlight is AM1.5G. The sphere is far smaller than the wavelength, and a value for a range is a mean over photon energy.", "r²SCAN puts the filled d bands of Ag too high, so any transitions from them begin too low, in a true metal by some tenths of an eV.", "The lowest plasmon is taken as the first energy at which ε₁ rises through zero with an ε₂ under 2, or under 5 if that zero is sharp. The strongest peak of energy loss can lie far higher. Over 8 eV ε₁ often grazes zero, so the plasmon can be many eV wide, and another zero could have counted. Its energy hasn't been tested against measurement."], "structure": {"cell": {"a": 5.262, "b": 9.284, "c": 9.482}, "sites": [["Ca", "2a", 0, 0, 0], ["Ag", "4g", 0, 0.3476, 0], ["Ag", "4i", 0, 0, 0.3506], ["Ag", "4j", 0.5, 0, 0.2155], ["Ga", "4h", 0, 0.2875, 0.5], ["Ga", "8k", 0.25, 0.25, 0.25]], "relaxed_in": "r²SCAN", "starting_structure": "a calculated one from the Alexandria database"}, "values": {"unscreened_plasma_energy_of_free_electrons_eV": 5.38, "least_unscreened_plasma_energy_over_polarisations_eV": 5.03, "polarisation_of_plasmon_and_onset": "along c", "lowest_plasmon_eV": 11.78, "interband_onset_eV": null, "reflectance_percent": {"450 nm": 71, "550 nm": 71, "633 nm": 74, "650 nm": 74}, "permittivity_at_633_nm": {"ε1": -18, "ε2": 20}, "interband_ε2": {"0.5 eV": 121, "0.75 eV": 87, "1 eV": 69, "1.25 eV": 42, "1.5 eV": 29, "2 eV": 19, "3 eV": 9.7, "5 eV": 4.0}, "plasmonic_quality_−ε1/ε2_at_633_nm": 0.89, "colour_CIELAB": {"L*": 88, "a*": 2, "b*": 0, "C*": 2}, "sunlight_absorbed_by_an_opaque_piece_percent": 24, "daylight_through_a_10_nm_film_percent": 20, "width_of_hyperbolic_range_eV": 0.0, "absorption_of_a_small_sphere_in_water_um2_per_um3": {"400 to 700 nm": 12, "700 to 1350 nm": 2.7}, "mean_interband_ε2_from_800_to_2500_nm": 65}, "ground_state": {"method": "r²SCAN", "program": "dft", "energy_above_hull_meV_per_atom": 80, "magnetic_order": "none"}, "notes_on_the_results": {"notes": ["The free electrons' plasma energy is 5.38 eV (5.2 along a, 5.0 along b and 5.9 along c). The plasmon is given for light polarised along c, where the crystal conducts best. With the transitions between bands, the lowest plasmon lies at 11.78 eV, where that polarisation's ε₁ rises through zero and ε₂, with the free electrons' part, is 1.1.", "For light polarised along c, the ε₂ of the transitions between bands is already over 1 at 0.3 eV, the lowest energy that is looked at, so no onset is given. A clear window, in which it stays under 1 just above the plasmon, is looked for only where the plasmon lies under 5 eV.", "At 633 nm, by axis, ε is −19 + 23i along a, −11 + 23i along b and −24 + 15i along c. Depending on the polarisation, it reflects 74% along a, 67% along b and 82% along c, a contrast of 15 points.", "The absorption of a small sphere of it in water has no strong, clear peak between 0.5 and 5 eV, but rises to 133 μm² per μm³ by 5 eV. The sphere's plasmon needs ε₁ near −3.5 and a small ε₂."]}, "run_times": {"this_property": ["r²SCAN single point with independent-particle optics (13 atoms, 256 k-points, 128-point k-mesh for the optics, 177 bands, k·p interpolation between the k-points): 3.9 min on 4 vCPUs (Intel Xeon)."]}}